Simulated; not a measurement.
{"formula": "Mo2N", "space_group": "I4_1/amd", "property": "phonon-limited electrical resistivity", "method": {"name": "An attempt at harmonic phonons and their coupling to the electrons by linear response in r²SCAN, without spin–orbit coupling", "program": "dft", "known_error": "In our tests, several metals that have been made had an imaginary phonon in PBEsol, and of the 48 that didn't, three had one in r²SCAN."}, "notes": ["The remaining notes are on the crystal's structure and ground state.", "A real form can lie above another if it is made at high pressure or temperature. DFT can also misrank two forms, as r²SCAN puts rutile above anatase, and hcp Co above bcc."], "caution": "The crystal's structure or ground state is in some doubt; see the notes after the results.", "structure": {"origin_choice": 2, "cell": {"a": 4.256, "c": 7.92}, "sites": [["Mo", "8e", 0, 0.25, 0.1389], ["N", "4a", 0, 0.75, 0.125]], "relaxed_in": "r²SCAN", "starting_structure": "a measured one from the Crystallography Open Database"}, "values": {"resistivity_300K_microohm_cm": null}, "ground_state": {"method": "r²SCAN", "program": "dft", "energy_above_hull_meV_per_atom": 44, "magnetic_order": "none"}, "notes_on_the_results": {"notes": ["No value is given. In r²SCAN it has an imaginary harmonic phonon, of 5.8i meV at q = (0.5, 0, 0) in the reciprocal axes of the cell that is given. The crystal may distort, or be held by its atoms' own motion, or the functional may be wrong. In that phonon, Mo has 61% of the atoms' mean square displacement and N 39%. That displacement is 97% along c. Of the mean square motion between Mo and its nearest neighbours (N), 2% is along the bonds and the rest across them. The run stops at the first plainly imaginary phonon, so any that it hadn't reached may be more so.", "The remaining notes are on the crystal's structure and ground state.", "Another structure of this formula, one built by analogy with a form of Tc₂N, in space group P6_3/mmc, lies 25 meV per atom below the crystal."]}, "run_times": {"this_property": ["r²SCAN single point, 2 runs (6 atoms): 2 s (128 k-points) and 7 s (1,152 k-points) on 4 vCPUs (AMD EPYC).", "r²SCAN relaxation (6 atoms, 600 k-points, 4 steps): 20 s on 4 vCPUs (AMD EPYC).", "r²SCAN DFPT electron–phonon coupling with its ground state, Boltzmann resistivity and Eliashberg equations, stopped early after an imaginary phonon (6 atoms, 432 k-points, 16-point q-mesh): 2.8 min on 16 vCPUs (AMD EPYC).", "Together these used 47 vCPU-minutes."]}}